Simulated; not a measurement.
{"formula": "Cs2NaHgF6", "space_group": "Fm-3m", "property": "lattice thermal conductivity", "of": {"temperature_K": 300}, "method": {"name": "harmonic phonons by finite displacements in r²SCAN", "program": "Our DFT code for the forces and phonopy 4.13 for the interpolation, with our own scripts for the force constants and sums", "known_error": "In our tests of r²SCAN, 11 of 136 crystals with a measured structure had an imaginary mode, and in 7 crystals whose lowest mode was at 20i to 73i cm⁻¹, VASP's lay within 9 cm⁻¹ of it."}, "notes": ["The electrons are smeared by 0.15 eV, which weakens any anomaly that comes from the Fermi surface.", "The k-points can move a metal's low modes far: in our tests a denser mesh raised one by half in one metal, and made a large imaginary one real in another.", "The spectrum is that of this magnetic state, and weak moments that the real metal lacks could hide an instability.", "The values leave out spin–orbit coupling.", "The remaining notes are on the crystal's structure and ground state.", "Without a U, r²SCAN can turn an insulating oxide or halide with moments into a metal.", "r²SCAN can give a metal moments that are too large, or that the real one lacks, and can choose the wrong order."], "caution": "Some of these results are doubtful; see the notes after them.", "structure": {"cell": {"a": 8.973}, "sites": [["Cs", "8c", 0.25, 0.25, 0.25], ["Na", "4a", 0, 0, 0], ["Hg", "4b", 0.5, 0.5, 0.5], ["F", "24e", 0.2561, 0, 0]], "relaxed_in": "r²SCAN", "starting_structure": "a calculated one from the Alexandria database"}, "values": {"conductivity_W_per_m_K": null}, "ground_state": {"method": "r²SCAN", "program": "our DFT code", "energy_above_hull_meV_per_atom": 0, "magnetic_order": "ferromagnetic"}, "notes_on_the_results": {"notes": ["No conductivity was calculated, since the Boltzmann equation needs every phonon to be real.", "The imaginary modes weren't calculated again with more k-points, although too few can make one where the bands are steep.", "There are imaginary modes at 3 of the 3 wavevectors that were calculated. The lowest calculated mode is 140i cm⁻¹ at X. It has 100% of its kinetic energy on F, and moves the atoms mostly across the wavevector. F moves furthest. So in r²SCAN the crystal would distort at 0 K, but that functional can invent such a mode in a magnetic metal. In our test it gave a stable ferromagnet (hcp Co) a mode of about 250i cm⁻¹ in two codes, where PBEsol has a real one at 266 cm⁻¹.", "The remaining notes are on the crystal's structure and ground state.", "The Hg ions lie on a symmetry axis and, by a rough count from the net moment, may have their d level partly filled. Uniform strains that split it led to no clearly lower state, but no run started from a Jahn–Teller distortion that alternates from ion to ion. So r²SCAN could have missed a gap that needs such a distortion, or an order of the orbitals or charges."]}, "run_times": {"this_property": ["Our DFT code, r²SCAN single point (10 atoms, 8×8×8 k-mesh, spin-polarised): 33 s on 4 vCPUs (Intel Xeon).", "Our DFT code, r²SCAN single point, 12 runs (spin-polarised): from 42 s (10 atoms, 8×8×8 k-mesh) to 8.2 min (20 atoms, 256 k-points) on 16 vCPUs (Intel Xeon), summing to 30 min.", "phonopy, phonon spectrum and thermal properties from given force constants (10 atoms): 2 s on 4 vCPUs (AMD EPYC).", "phonopy, phonon density of states from given force constants (10 atoms): 2 s on 4 vCPUs (AMD EPYC).", "Together these used 8.1 vCPU-hours."]}}